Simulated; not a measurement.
{"formula": "C2H6N2O", "space_group": "P2_12_12_1", "property": "spin–orbit splittings at the band edges", "method": {"name": "r²SCAN with spin–orbit coupling", "program": "dft", "known_error": "In our tests on 11 semiconductors with no atom heavier than tellurium, r²SCAN's split-off energies were typically 5% under the measured ones (in Carrier and Wei, arXiv:cond-mat/0403409), while its gaps are usually too narrow, and its spin splittings have had only one test against measurement (Sakano et al., arXiv:1205.3005)."}, "notes": ["The bands, and so the gap, were made self-consistent with spin–orbit coupling, with no atom moved.", "Coordinates of k are in the reciprocal axes of the conventional cell.", "The remaining notes are on the crystal's structure and ground state.", "In a crystal of molecules, the gap in r²SCAN+rVV10 was typically 35 to 45% narrower than by G₀W₀ in our tests."], "structure": {"cell": {"a": 4.953, "b": 7.721, "c": 9.24}, "sites": [["C", "4a", 0.0177, 0.0158, 0.3937], ["C", "4a", 0.2066, 0.6024, 0.0268], ["H", "4a", 0.0489, 0.663, 0.2849], ["H", "4a", 0.0492, 0.2592, 0.9276], ["H", "4a", 0.1003, 0.4438, 0.5688], ["H", "4a", 0.1972, 0.742, 0.0434], ["H", "4a", 0.1965, 0.5752, 0.9113], ["H", "4a", 0.2171, 0.0175, 0.1988], ["O", "4a", 0.1654, 0.1874, 0.8621], ["N", "4a", 0.0762, 0.0749, 0.2611], ["N", "4a", 0.1414, 0.8885, 0.458]], "relaxed_in": "r²SCAN+rVV10", "starting_structure": "a measured one from the Crystallography Open Database"}, "values": {"r²SCAN_gap_without_the_coupling_eV": 4.98, "r²SCAN_gap_with_the_coupling_eV": 4.98, "valence_top_at": "near k = (0.25, 0, 0)", "conduction_bottom_at": "near k = (0.38, 0.25, 0)", "valence_spin_splitting_meV": 3, "conduction_spin_splitting_meV": 0}, "ground_state": {"method": "r²SCAN+rVV10", "program": "dft", "energy_above_hull_meV_per_atom": 244, "magnetic_order": "none"}, "notes_on_the_results": {"notes": ["Without the coupling, neither edge is a threefold level that lies clear of the other bands, so no split-off energy is given.", "Spins at the valence edge: the band's two branches lie 3.1 meV apart. The edge is a valley away from the k-points at which time reversal makes them meet, so it has no linear coefficient.", "Spins at the conduction edge: the band's two branches lie within 1 meV of each other. The edge is a valley away from the k-points at which time reversal makes them meet, so it has no linear coefficient.", "The remaining notes are on the crystal's structure and ground state.", "Its volume ends 6% smaller than in the measured structure from which it began. The calculation leaves out thermal and zero-point expansion.", "Another structure of this formula, in space group P2_1/c, made of separate C₂H₆ON₂ molecules whose atoms are bonded differently, lies 181 meV per atom below the crystal."]}, "run_times": {"this_property": ["r²SCAN single point (44 atoms, 45 k-points): 24 s on 4 vCPUs (Intel Xeon).", "r²SCAN single point (44 atoms, 108 k-points): 20 s on 16 vCPUs (Intel Xeon).", "r²SCAN single point with band energies, 2 runs (44 atoms, 45 k-points): 17 s (bands at 26 k-points) and 19 s (bands at 56 k-points) on 16 vCPUs (Intel Xeon).", "r²SCAN+SOC single point with band energies (44 atoms, 45 k-points, with a search for the band edges over many further k-points): 1.7 min on 16 vCPUs (Intel Xeon).", "Together these used 44 vCPU-minutes."]}}